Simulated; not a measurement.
{"formula": "La4CoBi2", "space_group": "I4/mmm", "property": "relaxed structure and formation energy", "method": {"name": "r²SCAN+rVV10", "program": "our DFT code"}, "notes": ["A learned potential took the relaxation's first steps, and DFT finished it. No distortion of lower symmetry was looked for, except any that an order of spins or orbitals brings, so the crystal may be unstable against one.", "The values with spin–orbit coupling rest on a further run, with no atom moved and the spins started along c. All the others leave it out. In our tests on six compounds, our DFT code and VASP differed by 0.01 eV per atom on average in the coupling's effect on the formation energy.", "The hull is built from a list of measured and predicted phases of these elements, in the same method. Most of those were relaxed by a learned potential and then loosely by DFT, which in a few left the potential's cell as it was.", "In our tests the cohesive energies of 22 transition metals missed by 0.4 eV per atom on average, and a compound carries its elements' errors in proportion.", "Without spin–orbit coupling, which lowers free atoms of Tl, Pb, Bi and Po, the cohesive energy is too high.", "The states at the Fermi level are averaged over about 0.1 eV.", "A label such as La1 counts that element's sites, in the structure's order.", "Our list of phases has no other structure of this formula, so none was compared.", "r²SCAN puts the magnetic metals Cr, Fe and Co too low in energy beside many of their compounds, so one that has been made can seem unstable, most of all where that element is among its competing phases. In our tests, the formation energies of CoSb, Co₂P, Zr₂Co, HfCo₂, FeGe, FeSi and Cr₃Si lay about 0.1 to 0.2 eV per atom above measured ones, but those of Pt's alloys with Cr or Fe (CrPt₃, FePt, FePt₃ and Fe₃Pt) lay about as far below."], "caution": "Some of these results are doubtful; see the notes after them.", "structure": {"cell": {"a": 4.974, "c": 17.926}, "sites": [["La", "4c", 0, 0.5, 0], ["La", "4e", 0, 0, 0.1697], ["Co", "2a", 0, 0, 0], ["Bi", "4e", 0, 0, 0.3569]], "relaxed_in": "r²SCAN+rVV10", "before_relaxation": {"source": "a calculated one from the Open Quantum Materials Database", "space_group": "I4/mmm", "cell": {"a": 5.027, "c": 17.794}, "sites": [["La", "4c", 0, 0.5, 0], ["La", "4e", 0, 0, 0.1694], ["Co", "2a", 0, 0, 0], ["Bi", "4e", 0, 0, 0.3579]]}}, "values": {"formation_energy_eV_per_atom": -0.782, "energy_above_hull_meV_per_atom": 15, "cohesive_energy_eV_per_atom": 4.64, "band_gap_eV": 0.0, "states_at_fermi_level_per_eV_per_atom": 0.7, "unenhanced_sommerfeld_coefficient_mJ_per_K2_per_mol_of_atoms": 1.66, "density_g_per_cm3": 7.73, "volume_Å3_per_atom": 31.68, "magnetic_order": "ferromagnetic", "kind_of_order_is_decided_in_this_method": false, "net_moment_μB_per_formula_unit": 0.27, "formation_energy_with_spin_orbit_eV_per_atom": -0.766, "band_gap_with_spin_orbit_eV": 0.0, "dimensions_of_bonding": 3, "is_polar": false, "nearest_neighbours_Å": {"La–Co": 2.49, "La–Bi": 3.36}, "neighbours": {"La1": "2 Co at 2.49 Å (180° apart), 8 La (4 at 3.52 and 4 at 3.93 Å) and 4 Bi at 3.57 Å", "La2": "1 Co at 3.04 Å, 5 Bi (1 at 3.36 and 4 at 3.55 Å) and 4 La at 3.93 Å", "Co": "6 La (4 at 2.49 and 2 at 3.04 Å) [octahedron, uneven bonds]", "Bi": "9 La (1 at 3.36, 4 at 3.55 and 4 at 3.57 Å)"}, "lowest_mixture_of_other_formulas": [{"formula": "La2Bi", "space_group": "I4/mmm", "share_of_atoms": 0.857, "formation_energy_eV_per_atom": -0.93, "structure_is_from": "the Materials Project"}, {"formula": "Co", "share_of_atoms": 0.143}], "energy_above_that_mixture_meV_per_atom": 15}, "notes_on_the_results": {"notes": ["The formation energy is relative to double hcp La, ferromagnetic fcc Co (lower in r²SCAN+rVV10 than its usual form) and rhombohedral Bi.", "The relaxed crystal is itself among the listed phases, one from OQMD.", "The magnetic order is undecided, since the lowest states are too close to rank with confidence. DFT often gives a metal weak moments that the real one lacks, so this one's may not be real.", "Its states at the Fermi level have no value with spin–orbit coupling, since the ground state and the further runs with it and without it don't all have the same net moment, which may or may not be the coupling's doing."], "on_the_method": {"known_error": "On compounds with a large volume per atom in our tests, it missed measured formation enthalpies by 0.06 eV per atom and volumes by 1.7% on average. Its competing phases and elements may have used any of our builds. Put on one zero, their energies agreed within 0.13 meV per atom in nine of ten, but about one magnetic run in fifty ended in another state."}}, "run_times": {"relaxation_and_ground_state": ["The learned potential PET-OMat, first guess at the structure, which DFT may not use (7 atoms): 11 s on 4 vCPUs (AMD EPYC).", "Our DFT code, r²SCAN+rVV10 single point, 7 runs (7 atoms): from 8 s (147 k-points, light settings) to 19 s (144 k-points, spin-polarised, light settings) on 4 vCPUs (AMD EPYC), summing to 1.7 min.", "Our DFT code, r²SCAN+rVV10 single point, 5 runs (spin-polarised): from 13 s (14 atoms, 72 k-points, light settings) to 18 s (7 atoms, 392 k-points) on 16 vCPUs (AMD EPYC), summing to 80 s.", "Our DFT code, r²SCAN+rVV10 relaxation (7 atoms, 243 k-points, spin-polarised, 5 steps): 21 s on 16 vCPUs (AMD EPYC).", "Our DFT code, r²SCAN+rVV10 single point with band energies (7 atoms, 392 k-points, bands at 127 k-points, spin-polarised): 24 s on 16 vCPUs (AMD EPYC).", "Our DFT code, r²SCAN+rVV10 single point with density of states (7 atoms, 147 k-points, 1,176-point k-mesh for the density of states, spin-polarised): 16 s on 16 vCPUs (AMD EPYC).", "Our DFT code, r²SCAN+rVV10+SOC single point with density of states (7 atoms, 147 k-points, 1,176-point k-mesh for the density of states): 43 s on 16 vCPUs (AMD EPYC).", "Together these used 56 vCPU-minutes."]}}